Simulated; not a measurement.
{"formula": "TiNiSn", "space_group": "F-43m", "property": "sound speeds, the Debye temperature, and rough estimates of the thermal conductivity", "method": {"name": "Christoffel's equation for sound, starting from the crystal as relaxed in r²SCAN+rVV10", "program": "dft", "run_in": "r²SCAN+rVV10", "by_quantity": ["Debye temperature, longitudinal speed of sound, transverse speed of sound: r²SCAN+rVV10, from the elastic constants"], "in_general": "The elastic constants, from strained cells in the ground state's own method, give the speeds and the Debye temperature. Cahill's model gives the conductivity of a glass, and Slack's formula a rough one for the crystal, with no scattering calculated and the anharmonicity guessed from Poisson's ratio. In our test on 51 measured crystals, with r²SCAN's elastic constants, Slack's was typically off by a factor of 2.6, either way. The ground state's own program gives the stresses. Our own scripts fit the elastic constants to them, and apply the published formulas."}, "structure": {"cell": {"a": 5.887}, "sites": [["Ti", "4a", 0, 0, 0], ["Ni", "4c", 0.25, 0.25, 0.25], ["Sn", "4b", 0.5, 0.5, 0.5]], "relaxed_in": "r²SCAN+rVV10", "starting_structure": "a calculated one from the Materials Project"}, "values": {"longitudinal_sound_speed_of_a_polycrystal_in_km/s": 5.79, "shear_sound_speed_of_a_polycrystal_in_km/s": 3.27, "Debye_mean_of_the_sound_speeds_in_km/s": 3.63, "highest_sound_speed_in_any_direction_in_km/s": 5.88, "lowest_sound_speed_in_any_direction_in_km/s": 3.19, "acoustic_impedance_of_a_polycrystal_in_MRayl": 42.4, "Debye_temperature_from_the_elastic_constants_in_K": 421, "least_lattice_thermal_conductivity_at_300_K_by_Cahill's_model_in_W/(m_K)": 0.92, "lattice_thermal_conductivity_at_300_K_by_Slack's_formula_in_W/(m_K)": 29.3}, "notes_on_the_results": {"notes": ["Sound, from the elastic constants by the DFT code's r²SCAN+rVV10: in a polycrystal 5.79 km/s lengthwise and 3.27 in shear, from a bulk modulus of 141 GPa, a shear modulus of 78.3 GPa and a density of 7.33 g/cm³. Its acoustic impedance is 42.4 MRayl.", "The three waves' speeds in km/s are 5.88, 3.19 and 3.19 along a. Over all directions they range from 3.19 to 5.88.", "Debye temperature: 421 K, from a mean speed of 3.63 km/s, which is over the single crystal's directions and weights the slowest waves most.", "Cahill's model gives 0.92 W/(m K) at 300 K for the conductivity that its lattice would have as a glass, which is roughly the least that it could have.", "Slack's formula gives 29 W/(m K) at 300 K, for 3 atoms in the primitive cell and a Grüneisen parameter of 1.58, which is only guessed from Poisson's ratio, 0.27. No scattering of phonons was calculated."]}, "run_times": {"this_calculation": ["r²SCAN+rVV10 relaxation in a fixed cell for the elastic constants, 2 runs (3 atoms, 1,024 k-points, 5 steps): 44 s each on 4 vCPUs (AMD EPYC)."]}}